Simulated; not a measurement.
{"formula": "Rh4SnSb3", "space_group": "Pm", "property": "relaxed structure and formation energy", "method": {"name": "r²SCAN", "program": "dft", "known_error": "On compounds other than oxides and halides in our tests, it missed measured formation enthalpies by 0.06 eV per atom and volumes by 1.6% on average. Its competing phases and elements may have used any of our builds. Put on one zero, their energies agreed within 0.13 meV per atom in nine of ten, but about one magnetic run in fifty ended in another state."}, "notes": ["A learned potential took the relaxation's first steps, and DFT finished it. No distortion of lower symmetry was looked for, except any that an order of spins or orbitals brings, so the crystal may be unstable against one.", "The values with spin–orbit coupling rest on a further run, with no atom moved. All the others leave it out.", "The hull is built from a list of measured and predicted phases of these elements, in the same method. Most of those were relaxed by a learned potential and then loosely by DFT, which in a few left the potential's cell as it was.", "In our tests the cohesive energies of 22 transition metals missed by 0.4 eV per atom on average, and a compound carries its elements' errors in proportion.", "The states at the Fermi level are averaged over about 0.1 eV.", "A label such as Rh1 counts that element's sites, in the structure's order.", "The formation energy is relative to fcc Rh, grey Sn and rhombohedral Sb.", "Our list of phases has no other structure of this formula, so none was compared.", "r²SCAN puts grey tin, the reference for Sn, about 0.1 eV per atom too far below white tin, the metal (against the real difference in Mehl et al., arXiv:2010.07168). So a metal's formation energy can be about 0.1 eV too high for each Sn atom, as our fit to measured intermetallics also finds, with a wide scatter. That changes its energy above the hull only where elemental Sn is a competing phase."], "structure": {"cell": {"a": 5.902, "b": 3.901, "c": 6.434, "beta": 90.02}, "sites": [["Rh", "1a", 0, 0, 0], ["Rh", "1a", 0.4969, 0, 0.8961], ["Rh", "1b", 0.0129, 0.5, 0.3904], ["Rh", "1b", 0.5071, 0.5, 0.4949], ["Sn", "1a", 0.8061, 0, 0.6028], ["Sb", "1a", 0.3074, 0, 0.2866], ["Sb", "1b", 0.1973, 0.5, 0.7821], ["Sb", "1b", 0.7034, 0.5, 0.1042]], "relaxed_in": "r²SCAN", "before_relaxation": {"source": "a calculated one from the Open Quantum Materials Database", "space_group": "Pm", "cell": {"a": 6.007, "b": 3.877, "c": 6.479, "beta": 90}, "sites": [["Rh", "1a", 0, 0, 0], ["Rh", "1a", 0.4961, 0, 0.8937], ["Rh", "1b", 0.014, 0.5, 0.387], ["Rh", "1b", 0.5067, 0.5, 0.4956], ["Sn", "1a", 0.8068, 0, 0.6035], ["Sb", "1a", 0.3084, 0, 0.2842], ["Sb", "1b", 0.1964, 0.5, 0.78], ["Sb", "1b", 0.7026, 0.5, 0.1047]]}}, "values": {"formation_energy_eV_per_atom": -0.549, "energy_above_hull_meV_per_atom": 0, "cohesive_energy_eV_per_atom": 4.63, "band_gap_eV": 0.0, "states_at_fermi_level_per_eV_per_atom": 0.42, "unenhanced_sommerfeld_coefficient_mJ_per_K2_per_mol_of_atoms": 0.99, "density_g_per_cm3": 10.04, "volume_Å3_per_atom": 18.51, "magnetic_order": "none", "formation_energy_with_spin_orbit_eV_per_atom": -0.541, "band_gap_with_spin_orbit_eV": 0.0, "states_at_fermi_level_with_spin_orbit_per_eV_per_atom": 0.42, "dimensions_of_bonding": 3, "is_polar": true, "nearest_neighbours_Å": {"Rh–Sb": 2.59, "Rh–Sn": 2.63}, "neighbours": {"Rh1": "5 Sb (1 at 2.59, 2 at 2.67 and 2 at 2.71 Å), 1 Sn at 2.80 Å and 4 Rh (1 at 3.01, 1 at 3.04 and 2 at 3.18 Å)", "Rh2": "1 Sn at 2.63 Å, 5 Sb (2 at 2.66, 2 at 2.73 and 1 at 2.75 Å) and 4 Rh (1 at 3.01, 1 at 3.04 and 2 at 3.24 Å)", "Rh3 and Rh4": "4 Sb at 2.59 to 2.77 Å, 2 Sn at 2.68 to 2.72 Å and 4 Rh at 2.99 to 3.24 Å", "Sn": "6 Rh at 2.63 to 2.80 Å and 2 Sb at 3.23 Å", "Sb1 and Sb3": "6 Rh at 2.59 to 2.77 Å", "Sb2": "6 Rh at 2.60 to 2.74 Å and 2 Sn at 3.23 Å"}, "shortest_distances_of_other_pairs_Å": {"Sb–Sb": 3.26, "Sn–Sn": 3.9}, "lowest_mixture_of_other_formulas": [{"formula": "RhSb", "space_group": "Pnma", "share_of_atoms": 0.5, "formation_energy_eV_per_atom": -0.524, "structure_is_from": "the Materials Project"}, {"formula": "Rh2SnSb", "space_group": "Pmc2_1", "share_of_atoms": 0.5, "formation_energy_eV_per_atom": -0.556, "structure_is_from": "OQMD"}], "energy_above_that_mixture_meV_per_atom": -9}, "notes_on_the_results": {"notes": ["The relaxed crystal is itself among the listed phases, one from OQMD.", "No lower state came from starting with parallel spins."]}, "run_times": {"relaxation_and_ground_state": ["The learned potential PET-MAD, first guess at the structure, which DFT may not use (8 atoms): 21 s on 4 vCPUs (AMD EPYC).", "r²SCAN single point, 4 runs (8 atoms): from 18 s to 70 s (both of those: 216 k-points, spin-polarised, light settings) on 4 vCPUs, summing to 2.2 min.", "r²SCAN single point (8 atoms, 600 k-points): 16 s on 16 vCPUs (AMD EPYC).", "r²SCAN relaxation (8 atoms, 240 k-points, 6 steps): 18 s on 16 vCPUs (AMD EPYC).", "r²SCAN single point with band energies (8 atoms, 288 k-points, bands at 400 k-points): 3.5 min on 4 vCPUs (AMD EPYC 7R43).", "r²SCAN single point with density of states (8 atoms, 128 k-points, 1,024-point k-mesh for the density of states): 9 s on 16 vCPUs (AMD EPYC).", "r²SCAN+SOC single point with density of states (8 atoms, 128 k-points, 1,024-point k-mesh for the density of states): 5 s on one H100 GPU.", "Together these used 36 vCPU-minutes and 5 s of an H100."]}}